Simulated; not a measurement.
{"formula": "PbHfGe2O7", "space_group": "C2", "property": "effective masses", "method": {"name": "r²SCAN without spin–orbit coupling or phonons, as the bare bands' conductivity masses, averaged over each edge's carriers at 300 K", "program": "The DFT code and BoltzTraP2 26.3.1", "known_error": "Without spin–orbit coupling, masses in compounds of Tl, Pb, Bi, Po or At can be far off, and in our tests on two lead chalcogenides were about four times the measured ones or more."}, "notes": ["A carrier's mass is the harmonic mean over directions.", "The distance to the next band is the least at one k-point, among the states within 0.1 eV of the edge.", "Spin–orbit coupling on its heavy atoms can change the masses markedly.", "Coordinates of k are in the reciprocal axes of the conventional cell.", "The remaining notes are on the crystal's structure and ground state.", "The gap in r²SCAN is typically 20 to 30% too narrow, by our tests.", "With spin–orbit coupling a gap in r²SCAN is usually too narrow, so it needn't be nearer the real one than the gap without."], "values": {"electron_mass_mₑ": 1.6, "electron_masses_by_direction_mₑ": {"at 22° from c": 1.0, "along b": 1.6, "at 4° from [101]": 4.6}, "electron_density_of_states_mass_mₑ": 1.9, "effective_density_of_conduction_states_at_300_K_per_cm3": 6.6e+19, "conduction_bottom_at": "zone-boundary point k = (0, 0, 0.5)", "distance_to_the_next_conduction_band_eV": 0.96, "hole_mass_mₑ": 2.5, "hole_masses_by_direction_mₑ": {"at 12° from [101]": 1.4, "along b": 2.5, "at 10° from [10−1]": 9.0}, "hole_density_of_states_mass_mₑ": 4.6, "effective_density_of_valence_states_at_300_K_per_cm3": 2.4e+20, "valence_top_at": "near k = (0.45, 0.04, 0.29)", "distance_to_the_next_valence_band_eV": 0.85}, "structure": {"cell": {"a": 7.247, "b": 8.8, "c": 4.863, "beta": 100.04}, "sites": [["Pb", "2a", 0, 0, 0], ["Hf", "2a", 0, 0.5949, 0], ["Ge", "4c", 0.2163, 0.2736, 0.4296], ["O", "2b", 0, 0.1994, 0.5], ["O", "4c", 0.1267, 0.7809, 0.2568], ["O", "4c", 0.1758, 0.4403, 0.2326], ["O", "4c", 0.2069, 0.6292, 0.77]], "relaxed_in": "r²SCAN", "starting_structure": "a calculated one from the Open Quantum Materials Database"}, "ground_state": {"method": "r²SCAN", "program": "dft", "energy_above_hull_meV_per_atom": 32, "magnetic_order": "none"}, "run_times": {"this_property": ["r²SCAN single point with band energies, 2 runs (11 atoms, 64 k-points): 6 s (bands at 1 k-point) and 13 s (bands at 113 k-points) on 4 vCPUs (AMD EPYC).", "r²SCAN single point with band energies, 4 runs (11 atoms, 64 k-points): from 13 s (bands at 289 k-points) to 17 s (bands at 320 k-points) on 16 vCPUs (AMD EPYC), summing to 62 s.", "BoltzTraP2, band interpolation and Boltzmann transport (11 atoms, 2 bands, 626 irreducible k-points): 8 s on 4 vCPUs (AMD EPYC).", "Together these used 18 vCPU-minutes."]}}